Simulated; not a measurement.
{"series": "AlH(CH3)2F* → AlH(CH3)2* + F*, on the clean faces of conductors", "what_changes": "the face", "about": "These values are gathered from the members' own records, and the series may have further members that aren't given here. A pair of members is compared in the methods that have both. The methods disagree on it if two put it in opposite orders, each by more than any stated margin, and it's otherwise too close to tell if one is within that margin. Signs are counted likewise. A percentage is null where the mean size is within the margin. Agreement between methods doesn't show that they're right.", "quantities": [{"quantity": "the reaction's energy, in eV"}, {"quantity": "the barrier, as the rise from the reactants to the highest of them, the top and the products, in eV", "methods_and_checks": ["Plane-wave PAW DFT. rev-vdW-DF2 made the structures and vibrations, from starts that learned potentials proposed, and r²SCAN+rVV10, optB88-vdW and RPBE are single points on those structures. optB88-vdW is close kin to rev-vdW-DF2, so their agreement shows little, and RPBE has no dispersion, so it binds large fragments too weakly. A star marks what is adsorbed. Each fragment is alone in its cell on a clean face, where a film that grows is crowded and rough. Energies are electronic, with no zero-point energy unless they say so. Against 15 barriers of small molecules on Ru, Rh, Ir and NiAl, derived from measurements (three are those of functionals that match molecular beams, one of them RPBE), the mean absolute error was 0.41 eV (46% of the mean size) in rev-vdW-DF2, 0.50 (55%) in r²SCAN+rVV10, 0.35 (39%) in optB88-vdW and 0.16 (18%) in RPBE. On average rev-vdW-DF2 put the 7 from the gas 0.56 eV (77%) too low, the 5 splittings on the surface 0.29 eV (31%) too low and the 3 recombinations 0.28 eV (22%) too high. In rev-vdW-DF2, 29 differences between them of over 0.2 eV (0.87 on average) were 58% off, and 86% had the right sign. So rev-vdW-DF2 missed our pass mark (0.2 eV and 25%, with differences under 50% off and 85% right in sign). RPBE met it. Trends between faces are barely tested. No measured case had a halogen, a precursor or a large ligand, or was on Mo or a silicide. In all 26 whole reactions that were checked against tabulated enthalpies (of metal halides, carbonyls and RuO₄), all four methods put the way from the gaseous precursor to the film too far uphill, by a mean 1.6 to 1.9 eV a molecule (47% to 57% of the mean size). Their spread doesn't show this error, and how it's shared among the steps is unknown."], "members": [{"member": "Al₃Ta(110)", "rev-vdW-DF2": 0.6, "r²SCAN+rVV10": 0.64, "optB88-vdW": 0.68, "RPBE": 0.8}, {"member": "Al₃Ti(110)", "rev-vdW-DF2": 0.38, "r²SCAN+rVV10": 0.39, "optB88-vdW": 0.51, "RPBE": 0.71}, {"member": "IrAl(110)", "note": "AlH(CH3)2* is 0.72 eV higher in rev-vdW-DF2 in the lowest pose found with no bond past the usual limit.", "rev-vdW-DF2": 1.15, "r²SCAN+rVV10": 1.4, "optB88-vdW": 1.02, "RPBE": 0.95}, {"member": "RhAl(110)", "note": "AlH(CH3)2F* is 0.33 eV higher in rev-vdW-DF2 in the lowest pose found with no bond past the usual limit. AlH(CH3)2* is 0.44 eV higher in rev-vdW-DF2 in the lowest pose found with no bond past the usual limit. ", "rev-vdW-DF2": 1.12, "r²SCAN+rVV10": 1.24, "optB88-vdW": 1.03, "RPBE": 0.93}, {"member": "RuAl(100)", "rev-vdW-DF2": 0.53, "r²SCAN+rVV10": 0.66, "optB88-vdW": 0.49, "RPBE": 0.41}, {"member": "RuAl(110)", "rev-vdW-DF2": 0.77, "r²SCAN+rVV10": 0.78, "optB88-vdW": 0.75, "RPBE": 0.76}, {"member": "γ-TiAl(110)", "r²SCAN+rVV10": 0.47, "optB88-vdW": 0.64, "RPBE": 0.7}]}]}